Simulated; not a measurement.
{"formula": "Ca2Ga3", "space_group": "Fdd2", "property": "relaxed structure and formation energy", "method": {"name": "r²SCAN", "program": "dft", "known_error": "On alloys and other crystals with few anions or none in our tests, it missed measured formation enthalpies by 0.05 eV per atom and volumes by 1.5% on average. Its competing phases and elements may have used any of our builds. Put on one zero, their energies agreed within 0.13 meV per atom in nine of ten, but about one magnetic run in fifty ended in another state."}, "notes": ["A learned potential took the relaxation's first steps, and DFT finished it. No distortion of lower symmetry was looked for, except any that an order of spins or orbitals brings, so the crystal may be unstable against one.", "The hull is built from a list of measured and predicted phases of these elements, in the same method. Most of those were relaxed by a learned potential and then loosely by DFT, which in a few left the potential's cell as it was.", "The states at the Fermi level are averaged over about 0.1 eV.", "A label such as Ga1 counts that element's sites, in the structure's order.", "The formation energy is relative to fcc Ca and α-Ga.", "Our list of phases has no other structure of this formula, so none was compared."], "values": {"formation_energy_eV_per_atom": -0.522, "energy_above_hull_meV_per_atom": 55, "cohesive_energy_eV_per_atom": 3.06, "band_gap_eV": 0.0, "states_at_fermi_level_per_eV_per_atom": 0.36, "unenhanced_sommerfeld_coefficient_mJ_per_K2_per_mol_of_atoms": 0.85, "density_g_per_cm3": 4.22, "volume_Å3_per_atom": 22.79, "magnetic_order": "none", "dimensions_of_bonding": 3, "is_polar": true, "nearest_neighbours_Å": {"Ga–Ga": 2.61, "Ca–Ga": 3.05}, "neighbours": {"Ca": "10 Ga at 3.05 to 3.74 Å and 5 Ca (2 at 3.66 and 3 at 3.76 Å)", "Ga1": "4 Ga (2 at 2.61 and 2 at 2.70 Å) and 6 Ca (2 at 3.34, 2 at 3.35 and 2 at 3.43 Å)", "Ga2": "4 Ga (1 at 2.61, 1 at 2.70 and 2 at 2.93 Å) and 6 Ca at 3.05 to 3.27 Å"}, "lowest_mixture_of_other_formulas": [{"formula": "Ca3Ga5", "space_group": "Cmcm", "share_of_atoms": 0.8, "formation_energy_eV_per_atom": -0.588, "structure_is_from": "the Materials Project"}, {"formula": "CaGa", "space_group": "Cmcm", "share_of_atoms": 0.2, "formation_energy_eV_per_atom": -0.534, "structure_is_from": "the Materials Project"}], "energy_above_that_mixture_meV_per_atom": 55}, "structure": {"cell": {"a": 10.069, "b": 15.081, "c": 6.004}, "sites": [["Ca", "16b", 0.0804, 0.1979, 0], ["Ga", "8a", 0, 0, 0.2116], ["Ga", "16b", 0.0751, 0.1238, 0.5115]], "relaxed_in": "r²SCAN", "before_relaxation": {"source": "a calculated one from the Alexandria database", "space_group": "Fdd2", "cell": {"a": 10.085, "b": 15.295, "c": 6.044}, "sites": [["Ca", "16b", 0.0786, 0.198, 0], ["Ga", "8a", 0, 0, 0.1992], ["Ga", "16b", 0.0732, 0.1226, 0.5115]]}}, "notes_on_the_results": {"notes": ["The relaxed crystal is itself among the listed phases, one from Alexandria.", "No moments survive from a start with parallel spins."]}, "run_times": {"relaxation_and_ground_state": ["The learned potential PET-MAD, first guess at the structure, which DFT may not use (10 atoms): 11 s on 4 vCPUs (Intel Xeon).", "r²SCAN single point, 4 runs (10 atoms): from 14 s (144 k-points, light settings) to 32 s (384 k-points) on 4 vCPUs (AMD EPYC), summing to 91 s.", "r²SCAN relaxation, 2 runs (10 atoms): 11 s (192 k-points, 5 steps) and 15 s (384 k-points, 4 steps) on 16 vCPUs (AMD EPYC).", "r²SCAN single point with band energies (10 atoms, 192 k-points, bands at 198 k-points): 23 s on 16 vCPUs (AMD EPYC).", "Together these used 20 vCPU-minutes."]}}